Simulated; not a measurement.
{"material": "amorphous Si₀.₉Hf₀.₁O₂ on SiGe", "family": "amorphous insulators on silicon, germanium and other cubic channels", "design": {"channel": "SiGe", "host": "Si", "guest": "Hf", "share": 0.1, "nitrogen": 0}, "what": "one periodic stack of amorphous Si₀.₉Hf₀.₁O₂ and SiGe(001), with two interfaces", "formula": "Hf4Ge44O104Si84", "method": "A stack is periodic, with two abrupt interfaces on SiGe(001), and has no native oxide, interlayer, hydrogen or fixed charge. The insulator has just enough extra anions to take the electrons of the faces' cut bonds. The channel is an unstrained, ordered cell of eight atoms, and not a random alloy. The insulator was melted and quenched between the faces by the learned potential PET-MAD, with every mass set to 25 u, under restraints that keep the channel whole, its back bonds free of anions, the anions apart and the film unpolarised. Then r²SCAN relaxed it for up to about eight steps at one k-point, with the channel's inner planes held, and lined up the two sides by the potentials at their atoms. The insulator's edges are medians over 6 cells of the glass alone, which PET-MAD quenched and r²SCAN relaxed. They are from PBE0 with 1/ε∞ of exact exchange, in one snapshot of PET-MAD's zero-point and 300 K vibrations. The channel's edges are HSE06's at r²SCAN's lattice, with the valence edge raised as spin–orbit coupling raises r²SCAN's. The code is our DFT code, but for the channel's lattice and spin–orbit shift and the glass's ε∞, which are VASP's.", "check_against_measurements": {"summary": "This method failed its check, against internal photoemission from one group on 12 channels and photoemission from seven groups on silicon. Between channels, a change in the insulator's conduction edge over the channel's valence edge was 0.68 eV off (root mean square), where 0.5 was allowed and predicting no change gives 0.70. A change of insulator was 0.69 eV off for electrons, against 0.64, and 0.87 for holes, against 0.92. Without silica, both were about twice as far off as predicting no change. Against internal photoemission, the conduction edges of insulators other than silica lay 0.5 eV too low on silicon, on average, and 0.5 eV too high on germanium. Barriers for holes were 0.7 eV too high on average, and Al₂O₃'s and HfO₂'s on silicon 0.9 to 2.3 eV too high. Nine of the alloy channels weren't compared, SiGe among them. The channel's gap, which the barrier for electrons subtracts, is unchecked, as are the density, the permittivity and the bonds.", "properties": {}}, "caveats": ["The potential feels no long-range field, and it sets where the ions near the interface end up, and so the interface's dipole. Melting eight pairs again in r²SCAN moved their mean barriers by up to 0.7 eV, and the standard errors leave that out.", "A stack has a gap if r²SCAN gives it over 0.3 eV at its one k-point. The others are averaged in, and the mean is unsound if they are the majority.", "By our own rule, a cell is partly crystallised if its cations' strongest Bragg peak is over half a perfect crystal's. Glassy ones have 0.15 to 0.4 of it, and some lie between.", "The hybrid's gaps of these glasses can miss those of real films by about 2 eV either way. Silica's is 9.9 eV against a measured 8.9 (Afanas'ev and Stesmans, 2000)."], "this_stack": {"electron_barrier_ev": 3.992, "hole_barrier_ev": 4.26, "r2scan_gap_at_one_k_point_ev": 0.332}, "mean_of_all_stacks": {"electron_barrier_ev": 3.207, "hole_barrier_ev": 5.045, "percent_with_a_gap": 70.0}, "partly_crystallised": false, "strongest_bragg_peak_of_the_cations": 0.149, "mean_atom_of_the_channel_faces": {"bonds_to_insulator_anions": 2.0, "bonds_to_insulator_cations": 0.0, "bonds_along_the_face": 0.0, "share_with_under_four_bonds": 0.062}, "largest_force_left_ev_angstrom": 0.148, "quench_ps": 13.8, "structure_from_learned_potential": {"lattice_angstrom": [[11.106, 0.0, 0.0], [0.0, 11.106, 0.0], [0.0, 0.0, 32.046]], "sites_fractional": [["Si", 0.0275, 0.0265, 0.4238], ["Ge", 0.2244, 0.2493, 0.4241], ["Si", 0.0189, 0.5857, 0.4598], ["Ge", 0.2368, 0.7281, 0.4271], ["Si", 0.5292, 0.014, 0.4349], ["Ge", 0.7436, 0.2337, 0.4455], ["Si", 0.5402, 0.5245, 0.4362], ["Ge", 0.7414, 0.7497, 0.4283], ["Si", 0.1008, 0.3939, 0.3889], ["Ge", 0.3844, 0.1253, 0.3915], ["Si", 0.1238, 0.8729, 0.3858], ["Ge", 0.3889, 0.615, 0.3907], ["Si", 0.6287, 0.3655, 0.3951], ["Ge", 0.8723, 0.1347, 0.3893], ["Si", 0.6202, 0.8831, 0.3864], ["Ge", 0.9004, 0.621, 0.3959], ["Si", 0.0034, 0.2531, 0.3458], ["Ge", 0.254, 0.0027, 0.3465], ["Si", 0.0022, 0.7479, 0.346], ["Ge", 0.247, 0.4984, 0.3474], ["Si", 0.5055, 0.2521, 0.348], ["Ge", 0.7506, 0.0045, 0.3458], ["Si", 0.5018, 0.7488, 0.3465], ["Ge", 0.7526, 0.4977, 0.3512], ["Si", 0.1223, 0.125, 0.3033], ["Ge", 0.3778, 0.375, 0.3033], ["Si", 0.1223, 0.625, 0.3033], ["Ge", 0.3778, 0.875, 0.3033], ["Si", 0.6223, 0.125, 0.3033], ["Ge", 0.8778, 0.375, 0.3033], ["Si", 0.6223, 0.625, 0.3033], ["Ge", 0.8778, 0.875, 0.3033], ["Si", 0.0027, 0.0, 0.2599], ["Ge", 0.2472, 0.25, 0.2599], ["Si", 0.0027, 0.5, 0.2599], ["Ge", 0.2472, 0.75, 0.2599], ["Si", 0.5027, 0.0, 0.2599], ["Ge", 0.7472, 0.25, 0.2599], ["Si", 0.5027, 0.5, 0.2599], ["Ge", 0.7472, 0.75, 0.2599], ["Si", 0.1223, 0.375, 0.2166], ["Ge", 0.3778, 0.125, 0.2166], ["Si", 0.1223, 0.875, 0.2166], ["Ge", 0.3778, 0.625, 0.2166], ["Si", 0.6223, 0.375, 0.2166], ["Ge", 0.8778, 0.125, 0.2166], ["Si", 0.6223, 0.875, 0.2166], ["Ge", 0.8778, 0.625, 0.2166], ["Si", 0.0027, 0.25, 0.1733], ["Ge", 0.2472, 0.0, 0.1733], ["Si", 0.0027, 0.75, 0.1733], ["Ge", 0.2472, 0.5, 0.1733], ["Si", 0.5027, 0.25, 0.1733], ["Ge", 0.7472, 0.0, 0.1733], ["Si", 0.5027, 0.75, 0.1733], ["Ge", 0.7472, 0.5, 0.1733], ["Si", 0.1223, 0.125, 0.13], ["Ge", 0.3778, 0.375, 0.13], ["Si", 0.1223, 0.625, 0.13], ["Ge", 0.3778, 0.875, 0.13], ["Si", 0.6223, 0.125, 0.13], ["Ge", 0.8778, 0.375, 0.13], ["Si", 0.6223, 0.625, 0.13], ["Ge", 0.8778, 0.875, 0.13], ["Si", 0.0085, 0.9993, 0.0878], ["Ge", 0.2509, 0.2459, 0.084], ["Si", 0.0101, 0.4986, 0.0846], ["Ge", 0.2426, 0.7486, 0.087], ["Si", 0.5085, 0.9923, 0.0889], ["Ge", 0.7475, 0.2503, 0.0879], ["Si", 0.5036, 0.4972, 0.0847], ["Ge", 0.7528, 0.739, 0.0859], ["Si", 0.1251, 0.3694, 0.0389], ["Ge", 0.3957, 0.1181, 0.045], ["Si", 0.1169, 0.8718, 0.0428], ["Ge", 0.3743, 0.6267, 0.0447], ["Si", 0.6233, 0.3646, 0.0414], ["Ge", 0.8864, 0.1285, 0.048], ["Si", 0.6153, 0.8574, 0.0456], ["Ge", 0.8948, 0.6303, 0.0397], ["Si", 0.9762, 0.2619, 0.9987], ["Ge", 0.2787, 0.9716, 0.0069], ["Si", 0.9642, 0.8017, 0.9943], ["Ge", 0.246, 0.5112, 0.9984], ["Si", 0.5496, 0.1973, 0.0001], ["Ge", 0.7514, 0.9928, 0.0144], ["Si", 0.4751, 0.7585, 0.9987], ["Ge", 0.7785, 0.4745, 0.0045], ["O", 0.5286, 0.8131, 0.62], ["O", 0.8378, 0.0723, 0.898], ["O", 0.012, 0.5985, 0.6562], ["O", 0.3702, 0.966, 0.7641], ["O", 0.7312, 0.2202, 0.7932], ["O", 0.884, 0.3594, 0.5569], ["O", 0.7403, 0.3304, 0.6211], ["Si", 0.792, 0.2614, 0.5805], ["O", 0.9104, 0.8379, 0.6131], ["O", 0.8431, 0.8487, 0.6891], ["Si", 0.023, 0.4747, 0.6818], ["O", 0.2634, 0.9159, 0.8651], ["O", 0.4242, 0.0269, 0.641], ["O", 0.9351, 0.6082, 0.5574], ["Si", 0.8167, 0.9666, 0.8645], ["Si", 0.7657, 0.3492, 0.6704], ["Si", 0.4197, 0.8807, 0.6442], ["O", 0.0448, 0.6143, 0.8916], ["Si", 0.6943, 0.0919, 0.7051], ["O", 0.8539, 0.8949, 0.9862], ["O", 0.8412, 0.0199, 0.8164], ["O", 0.6895, 0.024, 0.6604], ["O", 0.0133, 0.1877, 0.9543], ["O", 0.4533, 0.2127, 0.5212], ["Si", 0.6006, 0.7897, 0.869], ["Si", 0.9421, 0.9975, 0.514], ["O", 0.2295, 0.1996, 0.5519], ["Si", 0.3484, 0.9162, 0.4961], ["Si", 0.5895, 0.5257, 0.5316], ["Hf", 0.8958, 0.2476, 0.8957], ["O", 0.2835, 0.2169, 0.6423], ["O", 0.7351, 0.5147, 0.5237], ["O", 0.7889, 0.7613, 0.7836], ["O", 0.4828, 0.2342, 0.9578], ["O", 0.235, 0.5391, 0.7795], ["O", 0.2429, 0.7355, 0.9159], ["O", 0.7845, 0.0235, 0.7367], ["O", 0.7334, 0.5543, 0.9603], ["Si", 0.4679, 0.2109, 0.908], ["Si", 0.766, 0.8666, 0.523], ["O", 0.0205, 0.7035, 0.4905], ["O", 0.5623, 0.8354, 0.7555], ["Si", 0.3067, 0.0891, 0.7766], ["O", 0.1303, 0.3987, 0.658], ["O", 0.2721, 0.2852, 0.4757], ["O", 0.0212, 0.092, 0.5385], ["O", 0.6776, 0.2374, 0.5492], ["O", 0.2166, 0.2868, 0.9454], ["O", 0.3829, 0.8647, 0.9835], ["O", 0.7674, 0.4379, 0.7629], ["Si", 0.2333, 0.8614, 0.5791], ["O", 0.3827, 0.3169, 0.8906], ["O", 0.0242, 0.7808, 0.9491], ["O", 0.0192, 0.3754, 0.8971], ["O", 0.5698, 0.483, 0.9064], ["O", 0.655, 0.1013, 0.9875], ["Si", 0.0898, 0.1977, 0.7491], ["O", 0.1651, 0.119, 0.8901], ["O", 0.4632, 0.807, 0.8866], ["O", 0.5318, 0.4164, 0.5579], ["O", 0.7732, 0.3711, 0.894], ["O", 0.0473, 0.492, 0.7321], ["O", 0.4895, 0.2182, 0.6006], ["Si", 0.6376, 0.3792, 0.878], ["O", 0.2201, 0.4695, 0.8832], ["O", 0.5626, 0.6491, 0.557], ["O", 0.9049, 0.3885, 0.6762], ["O", 0.4818, 0.9319, 0.4747], ["O", 0.9881, 0.9659, 0.4683], ["O", 0.9557, 0.4814, 0.4889], ["O", 0.7181, 0.6677, 0.6201], ["Si", 0.6228, 0.7379, 0.5921], ["Si", 0.4929, 0.2234, 0.7298], ["Hf", 0.8666, 0.7025, 0.6541], ["O", 0.9211, 0.8536, 0.535], ["O", 0.1584, 0.5905, 0.4442], ["Hf", 0.9491, 0.8165, 0.8015], ["O", 0.6894, 0.8451, 0.5638], ["O", 0.8269, 0.619, 0.7088], ["O", 0.2979, 0.8264, 0.6221], ["Si", 0.2426, 0.6804, 0.7925], ["O", 0.7437, 0.2274, 0.6965], ["O", 0.2045, 0.0489, 0.966], ["Si", 0.8614, 0.1582, 0.7996], ["Si", 0.2875, 0.3906, 0.9179], ["O", 0.1402, 0.3158, 0.7732], ["O", 0.5924, 0.2388, 0.8851], ["O", 0.5705, 0.0999, 0.7315], ["O", 0.1209, 0.1308, 0.4362], ["O", 0.6393, 0.6277, 0.43], ["O", 0.6697, 0.7005, 0.9011], ["O", 0.5256, 0.6677, 0.9633], ["O", 0.5205, 0.5166, 0.4864], ["O", 0.1122, 0.2049, 0.6996], ["O", 0.6302, 0.1093, 0.4473], ["Si", 0.7248, 0.5348, 0.727], ["Si", 0.5377, 0.2706, 0.5575], ["O", 0.6262, 0.4095, 0.8291], ["O", 0.9139, 0.8574, 0.8612], ["Si", 0.1546, 0.1577, 0.9386], ["Si", 0.1141, 0.4584, 0.776], ["Si", 0.1145, 0.6788, 0.9299], ["O", 0.1328, 0.5928, 0.971], ["O", 0.5908, 0.7226, 0.8247], ["Si", 0.1485, 0.2549, 0.6544], ["O", 0.1683, 0.9893, 0.587], ["O", 0.2744, 0.8132, 0.4722], ["Si", 0.0075, 0.7264, 0.5402], ["Si", 0.6462, 0.7346, 0.7779], ["O", 0.3409, 0.4708, 0.956], ["O", 0.3216, 0.1165, 0.8259], ["O", 0.4149, 0.8468, 0.6925], ["O", 0.9899, 0.9141, 0.7528], ["Si", 0.3127, 0.1886, 0.5105], ["Si", 0.4208, 0.1734, 0.6416], ["O", 0.9272, 0.2286, 0.8373], ["O", 0.3632, 0.1988, 0.7501], ["O", 0.7954, 0.0089, 0.5137], ["O", 0.4818, 0.2458, 0.68], ["O", 0.7397, 0.7838, 0.4839], ["Si", 0.1244, 0.1225, 0.5743], ["O", 0.8455, 0.1321, 0.5929], ["O", 0.1649, 0.0842, 0.7669], ["O", 0.9497, 0.1754, 0.7598], ["O", 0.8727, 0.3544, 0.9826], ["O", 0.3331, 0.7401, 0.7587], ["O", 0.4019, 0.0832, 0.9007], ["O", 0.6762, 0.4531, 0.6878], ["O", 0.1307, 0.7651, 0.5627], ["Si", 0.0774, 0.4828, 0.871], ["O", 0.9546, 0.0388, 0.6789], ["Si", 0.2872, 0.0572, 0.8697], ["Si", 0.4217, 0.8457, 0.7427], ["Si", 0.3213, 0.7857, 0.8764], ["O", 0.0751, 0.1953, 0.6144], ["O", 0.0467, 0.4821, 0.8213], ["Si", 0.9016, 0.956, 0.7168], ["Si", 0.622, 0.5984, 0.9323], ["Hf", 0.8486, 0.9926, 0.633], ["O", 0.2934, 0.0515, 0.4932], ["O", 0.6783, 0.9135, 0.8676], ["O", 0.5541, 0.3316, 0.7555], ["O", 0.3412, 0.8761, 0.5447], ["O", 0.3069, 0.6947, 0.838], ["O", 0.622, 0.6138, 0.7506], ["Si", 0.6706, 0.3504, 0.7853], ["O", 0.1065, 0.733, 0.797], ["Si", 0.8765, 0.4877, 0.5328]]}, "structure_after_r2scan": {"lattice_angstrom": [[11.106, 0.0, 0.0], [0.0, 11.106, 0.0], [0.0, 0.0, 32.046]], "sites_fractional": [["Si", 0.0192, 0.0323, 0.4231], ["Ge", 0.2149, 0.2569, 0.4237], ["Si", 0.9968, 0.6178, 0.4711], ["Ge", 0.2235, 0.7427, 0.43], ["Si", 0.5201, 0.0253, 0.4357], ["Ge", 0.7371, 0.2431, 0.4478], ["Si", 0.5363, 0.53, 0.4349], ["Ge", 0.7322, 0.761, 0.4301], ["Si", 0.0986, 0.3973, 0.3858], ["Ge", 0.3767, 0.1319, 0.3907], ["Si", 0.1164, 0.8779, 0.3854], ["Ge", 0.3775, 0.6235, 0.3936], ["Si", 0.6284, 0.3713, 0.3945], ["Ge", 0.8628, 0.1417, 0.3897], ["Si", 0.6126, 0.8913, 0.3866], ["Ge", 0.8973, 0.6236, 0.3986], ["Si", 0.9991, 0.2514, 0.3458], ["Ge", 0.2514, 0.0028, 0.3466], ["Si", 0.9992, 0.7472, 0.3467], ["Ge", 0.2471, 0.5023, 0.3474], ["Si", 0.5059, 0.2553, 0.3482], ["Ge", 0.7499, 0.0055, 0.346], ["Si", 0.4988, 0.7494, 0.3477], ["Ge", 0.751, 0.5011, 0.3512], ["Si", 0.1223, 0.125, 0.3033], ["Ge", 0.3778, 0.375, 0.3033], ["Si", 0.1223, 0.625, 0.3033], ["Ge", 0.3778, 0.875, 0.3033], ["Si", 0.6223, 0.125, 0.3033], ["Ge", 0.8778, 0.375, 0.3033], ["Si", 0.6223, 0.625, 0.3033], ["Ge", 0.8778, 0.875, 0.3033], ["Si", 0.0027, 0.0, 0.2599], ["Ge", 0.2472, 0.25, 0.2599], ["Si", 0.0027, 0.5, 0.2599], ["Ge", 0.2472, 0.75, 0.2599], ["Si", 0.5027, 0.0, 0.2599], ["Ge", 0.7472, 0.25, 0.2599], ["Si", 0.5027, 0.5, 0.2599], ["Ge", 0.7472, 0.75, 0.2599], ["Si", 0.1223, 0.375, 0.2166], ["Ge", 0.3778, 0.125, 0.2166], ["Si", 0.1223, 0.875, 0.2166], ["Ge", 0.3778, 0.625, 0.2166], ["Si", 0.6223, 0.375, 0.2166], ["Ge", 0.8778, 0.125, 0.2166], ["Si", 0.6223, 0.875, 0.2166], ["Ge", 0.8778, 0.625, 0.2166], ["Si", 0.0027, 0.25, 0.1733], ["Ge", 0.2472, 0.0, 0.1733], ["Si", 0.0027, 0.75, 0.1733], ["Ge", 0.2472, 0.5, 0.1733], ["Si", 0.5027, 0.25, 0.1733], ["Ge", 0.7472, 0.0, 0.1733], ["Si", 0.5027, 0.75, 0.1733], ["Ge", 0.7472, 0.5, 0.1733], ["Si", 0.1223, 0.125, 0.13], ["Ge", 0.3778, 0.375, 0.13], ["Si", 0.1223, 0.625, 0.13], ["Ge", 0.3778, 0.875, 0.13], ["Si", 0.6223, 0.125, 0.13], ["Ge", 0.8778, 0.375, 0.13], ["Si", 0.6223, 0.625, 0.13], ["Ge", 0.8778, 0.875, 0.13], ["Si", 0.0085, 0.9994, 0.088], ["Ge", 0.2515, 0.2452, 0.0844], ["Si", 0.0095, 0.4993, 0.0844], ["Ge", 0.2433, 0.7474, 0.087], ["Si", 0.508, 0.9919, 0.0887], ["Ge", 0.7473, 0.2506, 0.0878], ["Si", 0.5036, 0.496, 0.0848], ["Ge", 0.752, 0.7399, 0.0858], ["Si", 0.1246, 0.3672, 0.0387], ["Ge", 0.3951, 0.1178, 0.0445], ["Si", 0.1172, 0.8715, 0.0427], ["Ge", 0.3744, 0.6244, 0.0441], ["Si", 0.6236, 0.3651, 0.0405], ["Ge", 0.8854, 0.1277, 0.0477], ["Si", 0.6146, 0.8572, 0.0446], ["Ge", 0.8931, 0.6312, 0.0391], ["Si", 0.9731, 0.2627, 0.9988], ["Ge", 0.2793, 0.9695, 0.007], ["Si", 0.9657, 0.8007, 0.9945], ["Ge", 0.2453, 0.5076, 0.9983], ["Si", 0.5494, 0.1973, 0.0], ["Ge", 0.7513, 0.9922, 0.0141], ["Si", 0.4742, 0.7565, 0.9981], ["Ge", 0.7775, 0.476, 0.0037], ["O", 0.498, 0.8229, 0.6145], ["O", 0.8385, 0.0582, 0.8924], ["O", 0.9953, 0.5855, 0.6558], ["O", 0.355, 0.9532, 0.7667], ["O", 0.7258, 0.2087, 0.7921], ["O", 0.8686, 0.3603, 0.5564], ["O", 0.7326, 0.3264, 0.6204], ["Si", 0.7768, 0.2613, 0.5782], ["O", 0.912, 0.8007, 0.6018], ["O", 0.8308, 0.8337, 0.6744], ["Si", 0.0068, 0.4675, 0.6842], ["O", 0.2535, 0.9129, 0.8661], ["O", 0.4172, 0.0396, 0.6391], ["O", 0.9186, 0.6036, 0.567], ["Si", 0.8119, 0.9531, 0.8594], ["Si", 0.7531, 0.3374, 0.6699], ["Si", 0.3987, 0.8953, 0.642], ["O", 0.0375, 0.6044, 0.8922], ["Si", 0.6792, 0.0761, 0.6971], ["O", 0.8558, 0.8943, 0.986], ["O", 0.8388, 0.0067, 0.8103], ["O", 0.678, 0.014, 0.651], ["O", 0.0093, 0.1845, 0.9547], ["O", 0.4352, 0.2423, 0.5219], ["Si", 0.5929, 0.7827, 0.8659], ["Si", 0.9204, 0.0276, 0.5107], ["O", 0.2095, 0.2234, 0.5507], ["Si", 0.3369, 0.9391, 0.4969], ["Si", 0.579, 0.5404, 0.5301], ["Hf", 0.8985, 0.2332, 0.8927], ["O", 0.264, 0.2167, 0.6384], ["O", 0.7247, 0.5283, 0.5254], ["O", 0.7753, 0.7535, 0.7769], ["O", 0.4796, 0.2301, 0.9575], ["O", 0.2224, 0.5328, 0.7773], ["O", 0.2387, 0.7247, 0.9133], ["O", 0.7702, 0.0008, 0.7264], ["O", 0.7361, 0.5559, 0.9586], ["Si", 0.4633, 0.2071, 0.908], ["Si", 0.7485, 0.8971, 0.521], ["O", 0.9701, 0.7246, 0.504], ["O", 0.5466, 0.8252, 0.7523], ["Si", 0.2926, 0.0788, 0.7771], ["O", 0.1188, 0.3913, 0.6645], ["O", 0.2563, 0.304, 0.4744], ["O", 0.9987, 0.1311, 0.532], ["O", 0.6581, 0.2484, 0.5486], ["O", 0.2139, 0.2854, 0.9454], ["O", 0.3804, 0.8609, 0.9824], ["O", 0.7532, 0.4284, 0.7605], ["Si", 0.2094, 0.8817, 0.5775], ["O", 0.3801, 0.3141, 0.8903], ["O", 0.0242, 0.7764, 0.949], ["O", 0.0183, 0.3631, 0.8954], ["O", 0.5742, 0.4764, 0.906], ["O", 0.6561, 0.1034, 0.987], ["Si", 0.0776, 0.1867, 0.7457], ["O", 0.1572, 0.1168, 0.8909], ["O", 0.4549, 0.8003, 0.8826], ["O", 0.5235, 0.4384, 0.5603], ["O", 0.7745, 0.3546, 0.892], ["O", 0.0244, 0.4954, 0.7341], ["O", 0.4743, 0.2388, 0.6013], ["Si", 0.6376, 0.3702, 0.8776], ["O", 0.2165, 0.4653, 0.8826], ["O", 0.5458, 0.6728, 0.5489], ["O", 0.8904, 0.3784, 0.6788], ["O", 0.4733, 0.9507, 0.4772], ["O", 0.9766, 0.9782, 0.4681], ["O", 0.9466, 0.496, 0.4938], ["O", 0.689, 0.6792, 0.6146], ["Si", 0.5978, 0.7558, 0.5869], ["Si", 0.48, 0.2111, 0.7282], ["Hf", 0.8437, 0.6755, 0.6476], ["O", 0.8963, 0.9006, 0.5388], ["O", 0.1351, 0.6264, 0.4553], ["Hf", 0.9351, 0.8149, 0.7928], ["O", 0.6755, 0.871, 0.564], ["O", 0.7991, 0.6095, 0.7032], ["O", 0.2686, 0.8576, 0.6225], ["Si", 0.2285, 0.6761, 0.7881], ["O", 0.7295, 0.2119, 0.6928], ["O", 0.2046, 0.0486, 0.9663], ["Si", 0.8572, 0.1488, 0.7967], ["Si", 0.2853, 0.3882, 0.9177], ["O", 0.1249, 0.3103, 0.7671], ["O", 0.5881, 0.2316, 0.8848], ["O", 0.5546, 0.0856, 0.7232], ["O", 0.115, 0.1355, 0.4342], ["O", 0.6318, 0.6384, 0.4316], ["O", 0.6634, 0.6967, 0.8985], ["O", 0.526, 0.6663, 0.9623], ["O", 0.5142, 0.5151, 0.4849], ["O", 0.0988, 0.1803, 0.696], ["O", 0.6139, 0.1283, 0.446], ["Si", 0.704, 0.5227, 0.7249], ["Si", 0.5223, 0.2925, 0.5584], ["O", 0.6233, 0.3994, 0.8286], ["O", 0.9048, 0.8417, 0.854], ["Si", 0.1512, 0.1564, 0.9396], ["Si", 0.101, 0.4524, 0.7749], ["Si", 0.1106, 0.6715, 0.9294], ["O", 0.1307, 0.5859, 0.9703], ["O", 0.5834, 0.7132, 0.822], ["Si", 0.1307, 0.2505, 0.6533], ["O", 0.1346, 0.0076, 0.5796], ["O", 0.2629, 0.8422, 0.4707], ["Si", 0.9718, 0.7465, 0.5568], ["Si", 0.6316, 0.7254, 0.7746], ["O", 0.3404, 0.4691, 0.9552], ["O", 0.3081, 0.112, 0.8259], ["O", 0.4001, 0.8573, 0.6902], ["O", 0.9768, 0.8983, 0.7396], ["Si", 0.2972, 0.2122, 0.5106], ["Si", 0.4039, 0.1847, 0.6403], ["O", 0.9281, 0.2157, 0.8337], ["O", 0.352, 0.1831, 0.7493], ["O", 0.7721, 0.0363, 0.5054], ["O", 0.4585, 0.2529, 0.6806], ["O", 0.7232, 0.8029, 0.485], ["Si", 0.0994, 0.146, 0.5697], ["O", 0.8253, 0.1261, 0.5875], ["O", 0.1504, 0.0766, 0.7672], ["O", 0.9363, 0.1642, 0.7548], ["O", 0.872, 0.3561, 0.9822], ["O", 0.3173, 0.7312, 0.7527], ["O", 0.3953, 0.0805, 0.9001], ["O", 0.6576, 0.4367, 0.6868], ["O", 0.1154, 0.7776, 0.5634], ["Si", 0.0734, 0.4751, 0.8709], ["O", 0.9315, 0.0246, 0.6649], ["Si", 0.2784, 0.054, 0.8704], ["Si", 0.406, 0.8407, 0.7401], ["Si", 0.3119, 0.7808, 0.8737], ["O", 0.0519, 0.2114, 0.6119], ["O", 0.0408, 0.4722, 0.8213], ["Si", 0.887, 0.9402, 0.7042], ["Si", 0.6218, 0.5958, 0.9313], ["Hf", 0.8268, 0.9723, 0.6199], ["O", 0.2848, 0.0747, 0.4937], ["O", 0.6715, 0.9062, 0.8626], ["O", 0.5446, 0.3117, 0.7564], ["O", 0.323, 0.8973, 0.5452], ["O", 0.2921, 0.6979, 0.8333], ["O", 0.6037, 0.6021, 0.7489], ["Si", 0.6623, 0.3378, 0.7848], ["O", 0.0919, 0.729, 0.7908], ["Si", 0.864, 0.4953, 0.5368]]}, "definitions": "The barrier for holes is the channel's valence edge less the insulator's, and that for electrons is the insulator's conduction edge less the channel's. By our own rule, the glass's valence edge passes over one filled level for every 20 anions, which in oxides usually puts it 0.2 to 0.7 eV under the highest, and with nitrogen can put it further. Its conduction edge passes over up to as many empty levels that are spread over fewer than ten atoms.", "run_times": ["r²SCAN and HSE06 on the channel's crystal in our DFT code (8 atoms): 40 s on 16 vCPUs (AMD EPYC).", "melt, quench and vibrations of the glass with PET-MAD, 6 runs (114 atoms): 2,569 to 2,647 s each on 4 vCPUs (AMD EPYC).", "r²SCAN relaxation of the glass in our DFT code, 6 runs (114 atoms): 123 to 323 s each on 16 vCPUs (AMD EPYC, Intel Xeon).", "levels of the glass in our DFT code, once with HSE06 and twice with dielectric-dependent PBE0, 6 runs (114 atoms): 223 to 369 s each on 16 vCPUs (AMD EPYC, Intel Xeon).", "melt and quench of the insulator on the channel with PET-MAD, 10 runs (236 atoms): 541 to 1,343 s each on 16 vCPUs (AMD EPYC, Intel Xeon).", "r²SCAN relaxation of the stack in our DFT code, 10 runs (236 atoms): 123 to 351 s each on 16 vCPUs (AMD EPYC, Intel Xeon)."]}